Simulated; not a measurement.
{"pair": "C–Cd", "atomic_numbers": [6, 48], "series": ["Short-range repulsion between C and another atom", "Short-range repulsion between Cd and another atom"], "about": "The energy of two neutral atoms as they're pushed together, over that of the separate atoms in the same method. It sets how an ion scatters and slows in plasma etching, sputtering and implantation. Each value is that of the lowest electronic state found with the nuclei at rest. A real collision can be too fast to stay in that state, and can eject electrons, and in a solid the neighbours change the last few eV.", "method": "All-electron calculations in PySCF, spin-unrestricted, with scalar relativity (spin-free X2C), Gaussian nuclei, density fitting and no spin–orbit coupling. The basis is Dyall's uncontracted all-electron triple-zeta one, to which we added even-tempered diffuse functions, and d and f functions in its gaps. It has no counterpoise correction. Of the functionals, r²SCAN is the main one, and only ωB97M-V has a term for dispersion.", "search": "At each distance r²SCAN searched the spins and the numbers of filled σ, π, δ and φ orbitals, in the like double-zeta basis, with real orbitals and the symmetry C2v. It moved one electron at a time, tried the neighbouring distances' configurations and orbitals, and tried opposite spins on the two atoms. The other methods ranked up to twelve of its configurations within 2 eV of its lowest, in that basis. Its own lowest few and each of theirs were then run in the triple-zeta basis, where each method gives its lowest. They all start from r²SCAN's orbitals, so they can miss a state that it puts higher or lacks, as where Hartree–Fock would part the two spins further, or slide into another of the same symmetry. No solution's stability was tested, so one may be a saddle point, and too high. For each free atom, up to eight within 2 eV were run in every method. A d-block atom was also run from every high-spin filling of its s and d orbitals, and of their hybrids. Under about 100 eV, Hartree–Fock then made a like search of its own for the pair, and gives the lower of its two results. MP2 and CCSD(T) weren't run on that search's states.", "correlated_methods": "CCSD(T) is unrestricted MP2 in the triple-zeta basis, plus the difference between CCSD(T) and MP2 in the double-zeta one, without its highest empty orbitals. For the pair it's the lowest over the configurations that are lowest in r²SCAN, ωB97M-V or MP2. A run with an amplitude over 0.6 has broken down, and isn't counted, for the pair or for an atom. CCSD(T) also needs the same Hartree–Fock determinant in both bases. So under 100 eV it isn't given where a jump in the difference between their MP2 correlation energies suggests otherwise, as at about 0.2% of points. MP2 and CCSD(T) correlate the outer 36 of the 54 electrons, and are given only at distances where a gap still lies between those and the rest. In MP2 tests of four heavy pairs that freeze shallow shells, that raised the repulsion by up to 4% at 20 to 110 eV, and by up to 16% at a few eV.", "formulas": "ZBL, Kr–C and Molière aren't calculations of this pair. They're the general screened Coulomb formulas that simulators of sputtering and implantation use, with the last two on Firsov's screening length, as in SDTrimSP's manual (Mutzke et al., report IPP 2019-02).", "numerical_checks": "A sample of 89 pairs was searched again, about twice as widely. Atoms with open d shells are the hardest to search, and there is one such atom in 39 of those pairs, and two in 14. Of the sample's 1845 distances, the second search was over 0.05 eV lower at 5 (at worst by 0.08 eV, for Mg–La at 2.2 Å, or 4% of its energy of 2.11 eV), and the first at 4 (at worst by 0.12 eV, for Br–Zr at 2 Å, or 7.1% of its energy of -1.67 eV). At 24 test geometries of 12 pairs, a much finer grid, exact integrals on the same density, and dropping fewer nearly dependent functions each moved r²SCAN's repulsion by at most 0.004 eV, and at most 0.7%.", "lab_check": "This sort of pair hasn't been checked against measurements, which we have only for pairs of noble gases. Pairs of noble gases missed our check against 26 curves of 14 pairs, which were fitted to the scattering of fast beams between 1954 and 1974, and mostly come from one review (Leonas, Sov. Phys. Usp. 15, 266 (1973)). At the middles of those curves, from 0.4 to 78 eV, r²SCAN's closest approach is off by a mean 5.4% (the mark was 5%, the signed mean is +3.7% and the worst 13%), CCSD(T)'s by 5.4% and the ZBL formula's by 9.7%. In its changes between pairs, of a mean 0.61 Å, r²SCAN is off by 21% (the mark was a third), with the right sign in 219 of the 222 over 0.1 Å.", "free_atoms_in_r²SCAN": {"C": {"spin": 2, "highest_filled_level_eV": -6.57}, "Cd": {"spin": 0, "highest_filled_level_eV": -5.84}}, "energies_eV": [{"distance_Å": 0.15, "r²SCAN": 9487.3, "LDA": 9478.8, "PBE0": 9485.6, "ωB97M-V": 9487.6, "Hartree–Fock": 9491.0, "MP2": 9486.7, "CCSD(T)": 9487.5, "ZBL": 9635.0, "Kr–C": 9448.4, "Molière": 9067.6}, {"distance_Å": 0.2, "r²SCAN": 5575.3, "LDA": 5567.1, "PBE0": 5574.7, "ωB97M-V": 5576.5, "Hartree–Fock": 5582.6, "MP2": 5577.9, "CCSD(T)": 5578.7, "ZBL": 5542.4, "Kr–C": 5451.3, "Molière": 5275.1}, {"distance_Å": 0.25, "r²SCAN": 3497.8, "LDA": 3490.9, "PBE0": 3497.1, "ωB97M-V": 3498.4, "Hartree–Fock": 3502.8, "MP2": 3498.6, "CCSD(T)": 3499.1, "ZBL": 3462.2, "Kr–C": 3430.9, "Molière": 3378.1}, {"distance_Å": 0.3, "r²SCAN": 2290.3, "LDA": 2284.6, "PBE0": 2289.9, "ωB97M-V": 2290.9, "Hartree–Fock": 2293.9, "MP2": 2290.2, "CCSD(T)": 2290.7, "ZBL": 2286.0, "Kr–C": 2284.1, "Molière": 2308.6}, {"distance_Å": 0.35, "r²SCAN": 1565.9, "LDA": 1560.7, "PBE0": 1565.6, "ωB97M-V": 1566.5, "Hartree–Fock": 1568.8, "MP2": 1565.5, "CCSD(T)": 1566.0, "ZBL": 1572.4, "Kr–C": 1582.2, "Molière": 1651.7}, {"distance_Å": 0.4, "r²SCAN": 1115.6, "LDA": 1110.8, "PBE0": 1115.3, "ωB97M-V": 1116.3, "Hartree–Fock": 1118.3, "MP2": 1115.3, "CCSD(T)": 1115.7, "ZBL": 1116.7, "Kr–C": 1129.2, "Molière": 1221.6}, {"distance_Å": 0.45, "r²SCAN": 821.6, "LDA": 817.2, "PBE0": 821.5, "ωB97M-V": 822.5, "Hartree–Fock": 824.4, "MP2": 821.7, "CCSD(T)": 822.1, "ZBL": 813.8, "Kr–C": 825.2, "Molière": 925.7}, {"distance_Å": 0.5, "r²SCAN": 616.2, "LDA": 612.1, "PBE0": 616.1, "ωB97M-V": 616.9, "Hartree–Fock": 619.0, "MP2": 616.5, "CCSD(T)": 616.9, "ZBL": 605.9, "Kr–C": 615.0, "Molière": 714.4}, {"distance_Å": 0.6, "r²SCAN": 346.4, "LDA": 343.1, "PBE0": 346.2, "ωB97M-V": 346.9, "Hartree–Fock": 348.4, "MP2": 346.5, "CCSD(T)": 346.8, "ZBL": 353.2, "Kr–C": 358.1, "Molière": 442.3}, {"distance_Å": 0.7, "r²SCAN": 197.2, "LDA": 194.6, "PBE0": 197.1, "ωB97M-V": 197.6, "Hartree–Fock": 198.9, "MP2": 197.1, "CCSD(T)": 197.6, "ZBL": 216.9, "Kr–C": 219.2, "Molière": 283.6}, {"distance_Å": 0.8, "r²SCAN": 116.3, "LDA": 114.1, "PBE0": 116.3, "ωB97M-V": 116.6, "Hartree–Fock": 118.1, "MP2": 116.1, "CCSD(T)": 116.7, "ZBL": 138.3, "Kr–C": 139.4, "Molière": 186.3}, {"distance_Å": 0.9, "r²SCAN": 71.2, "LDA": 69.3, "PBE0": 71.28, "ωB97M-V": 71.47, "Hartree–Fock": 73.34, "MP2": 71.08, "CCSD(T)": 71.69, "ZBL": 90.91, "Kr–C": 91.34, "Molière": 124.4}, {"distance_Å": 1.0, "r²SCAN": 44.86, "LDA": 43.13, "PBE0": 44.99, "ωB97M-V": 45.16, "Hartree–Fock": 47.33, "MP2": 44.78, "CCSD(T)": 45.42, "ZBL": 61.17, "Kr–C": 61.25, "Molière": 84.19}, {"distance_Å": 1.1, "r²SCAN": 28.63, "LDA": 27.04, "PBE0": 28.82, "ωB97M-V": 29.01, "Hartree–Fock": 31.36, "MP2": 28.63, "CCSD(T)": 29.25, "ZBL": 41.99, "Kr–C": 41.83, "Molière": 57.56}, {"distance_Å": 1.2, "r²SCAN": 18.2, "LDA": 16.75, "PBE0": 18.44, "ωB97M-V": 18.68, "Hartree–Fock": 21.08, "MP2": 18.27, "CCSD(T)": 18.86, "ZBL": 29.32, "Kr–C": 28.98, "Molière": 39.69}, {"distance_Å": 1.3, "r²SCAN": 11.33, "LDA": 10.01, "PBE0": 11.6, "ωB97M-V": 11.89, "Hartree–Fock": 14.21, "MP2": 11.59, "CCSD(T)": 11.96, "ZBL": 20.78, "Kr–C": 20.31, "Molière": 27.55}, {"distance_Å": 1.4, "r²SCAN": 6.757, "LDA": 5.571, "PBE0": 7.042, "ωB97M-V": 7.369, "Hartree–Fock": 9.362, "MP2": 6.968, "CCSD(T)": 7.383, "ZBL": 14.94, "Kr–C": 14.36, "Molière": 19.25}, {"distance_Å": 1.5, "r²SCAN": 3.721, "LDA": 2.66, "PBE0": 3.999, "ωB97M-V": 4.34, "Hartree–Fock": 5.892, "MP2": 3.929, "CCSD(T)": 4.3, "ZBL": 10.88, "Kr–C": 10.24, "Molière": 13.51}, {"distance_Å": 1.6, "r²SCAN": 1.724, "LDA": 0.782, "PBE0": 1.982, "ωB97M-V": 2.319, "Hartree–Fock": 3.471, "MP2": 1.982, "CCSD(T)": 2.257, "ZBL": 8.013, "Kr–C": 7.34, "Molière": 9.528}, {"distance_Å": 1.8, "r²SCAN": -0.375, "LDA": -1.1, "PBE0": -0.158, "ωB97M-V": 0.144, "Hartree–Fock": 0.758, "MP2": 0.488, "CCSD(T)": 0.229, "ZBL": 4.49, "Kr–C": 3.829, "Molière": 4.792}, {"distance_Å": 2.0, "r²SCAN": -1.102, "LDA": -1.66, "PBE0": -0.915, "ωB97M-V": -0.648, "Hartree–Fock": -0.289, "MP2": -0.237, "CCSD(T)": -0.531, "ZBL": 2.612, "Kr–C": 2.027, "Molière": 2.44}], "closest_approach": {"about": "The turning point of a head-on collision with that energy in the centre-of-mass frame, by interpolating each method's energies.", "values": [{"energy_eV": 1, "distance_Å": {"r²SCAN": 1.65, "LDA": 1.585, "PBE0": 1.669, "ωB97M-V": 1.697, "Hartree–Fock": 1.773, "MP2": 1.711, "CCSD(T)": 1.699, "ZBL": 2.386, "Kr–C": 2.227, "Molière": 2.269}, "formulas'_errors_in_%_of_r²SCAN's_distance": {"ZBL": 44.6, "Kr–C": 35.0, "Molière": 37.5}, "of_the_methods_but_Hartree–Fock": {"spread_in_%_of_r²SCAN's_distance": 7.6, "against_ZBL": "all stop the atoms closer together"}}, {"energy_eV": 3, "distance_Å": {"r²SCAN": 1.531, "LDA": 1.486, "PBE0": 1.544, "ωB97M-V": 1.562, "Hartree–Fock": 1.624, "MP2": 1.54, "CCSD(T)": 1.558, "ZBL": 1.948, "Kr–C": 1.876, "Molière": 1.938}, "formulas'_errors_in_%_of_r²SCAN's_distance": {"ZBL": 27.2, "Kr–C": 22.5, "Molière": 26.6}, "of_the_methods_but_Hartree–Fock": {"spread_in_%_of_r²SCAN's_distance": 5.0, "against_ZBL": "all stop the atoms closer together"}}, {"energy_eV": 10, "distance_Å": {"r²SCAN": 1.325, "LDA": 1.3, "PBE0": 1.331, "ωB97M-V": 1.337, "Hartree–Fock": 1.385, "MP2": 1.33, "CCSD(T)": 1.338, "ZBL": 1.527, "Kr–C": 1.507, "Molière": 1.586}, "formulas'_errors_in_%_of_r²SCAN's_distance": {"ZBL": 15.2, "Kr–C": 13.7, "Molière": 19.7}, "of_the_methods_but_Hartree–Fock": {"spread_in_%_of_r²SCAN's_distance": 2.9, "against_ZBL": "all stop the atoms closer together"}}, {"energy_eV": 30, "distance_Å": {"r²SCAN": 1.09, "LDA": 1.078, "PBE0": 1.091, "ωB97M-V": 1.092, "Hartree–Fock": 1.111, "MP2": 1.089, "CCSD(T)": 1.094, "ZBL": 1.193, "Kr–C": 1.19, "Molière": 1.277}, "formulas'_errors_in_%_of_r²SCAN's_distance": {"ZBL": 9.5, "Kr–C": 9.3, "Molière": 17.2}, "of_the_methods_but_Hartree–Fock": {"spread_in_%_of_r²SCAN's_distance": 1.5, "against_ZBL": "all stop the atoms closer together"}}, {"energy_eV": 100, "distance_Å": {"r²SCAN": 0.83, "LDA": 0.826, "PBE0": 0.83, "ωB97M-V": 0.831, "Hartree–Fock": 0.834, "MP2": 0.83, "CCSD(T)": 0.831, "ZBL": 0.877, "Kr–C": 0.878, "Molière": 0.956}, "formulas'_errors_in_%_of_r²SCAN's_distance": {"ZBL": 5.6, "Kr–C": 5.8, "Molière": 15.1}, "of_the_methods_but_Hartree–Fock": {"spread_in_%_of_r²SCAN's_distance": 0.6, "against_ZBL": "all stop the atoms closer together"}}, {"energy_eV": 300, "distance_Å": {"r²SCAN": 0.625, "LDA": 0.623, "PBE0": 0.625, "ωB97M-V": 0.626, "Hartree–Fock": 0.626, "MP2": 0.625, "CCSD(T)": 0.625, "ZBL": 0.632, "Kr–C": 0.635, "Molière": 0.687}, "formulas'_errors_in_%_of_r²SCAN's_distance": {"ZBL": 1.2, "Kr–C": 1.6, "Molière": 9.9}, "of_the_methods_but_Hartree–Fock": {"spread_in_%_of_r²SCAN's_distance": 0.3, "against_ZBL": "all stop the atoms closer together"}}, {"energy_eV": 1000, "distance_Å": {"r²SCAN": 0.4174, "LDA": 0.4166, "PBE0": 0.4174, "ωB97M-V": 0.4175, "Hartree–Fock": 0.4178, "MP2": 0.4174, "CCSD(T)": 0.4174, "ZBL": 0.417, "Kr–C": 0.419, "Molière": 0.4357}, "formulas'_errors_in_%_of_r²SCAN's_distance": {"ZBL": -0.1, "Kr–C": 0.4, "Molière": 4.4}, "of_the_methods_but_Hartree–Fock": {"spread_in_%_of_r²SCAN's_distance": 0.2, "against_ZBL": "they disagree on the sign"}}, {"energy_eV": 3000, "distance_Å": {"r²SCAN": 0.2676, "LDA": 0.2673, "PBE0": 0.2676, "ωB97M-V": 0.2676, "Hartree–Fock": 0.2678, "MP2": 0.2676, "CCSD(T)": 0.2676, "ZBL": 0.2666, "Kr–C": 0.2659, "Molière": 0.2648}, "formulas'_errors_in_%_of_r²SCAN's_distance": {"ZBL": -0.4, "Kr–C": -0.6, "Molière": -1.0}, "of_the_methods_but_Hartree–Fock": {"spread_in_%_of_r²SCAN's_distance": 0.1, "against_ZBL": "all stop the atoms farther apart"}}]}, "momentum_transfer_cross_section": {"about": "The classical scattering integral of 1 − cos θ over the impact area, at that energy in the centre-of-mass frame, by our own quadrature. A calculated curve counts only where it's positive, so the pair's attraction is left out. The nuclear stopping is the energy that the moving atom loses to one at rest, integrated over the impact area, and so is that area times half its loss in a head-on collision. It's for the elements' mean masses, and leaves out electronic stopping.", "values": [{"energy_eV": 100, "area_Å²": {"r²SCAN": 2.59, "LDA": 2.56, "PBE0": 2.59, "ωB97M-V": 2.59, "Hartree–Fock": 2.63, "MP2": 2.59, "CCSD(T)": 2.6, "ZBL": 2.94, "Kr–C": 2.95, "Molière": 3.47}, "formulas'_errors_in_%_of_r²SCAN's_area": {"ZBL": 13.4, "Kr–C": 13.8, "Molière": 33.7}, "nuclear_stopping": {"C on Cd": {"energy_in_the_laboratory_eV": 111, "eV_Å²": {"r²SCAN": 50.1, "ZBL": 56.8}}, "Cd on C": {"energy_in_the_laboratory_eV": 1036, "eV_Å²": {"r²SCAN": 469.0, "ZBL": 531.0}}}}, {"energy_eV": 300, "area_Å²": {"r²SCAN": 1.5, "LDA": 1.49, "PBE0": 1.5, "ωB97M-V": 1.5, "Hartree–Fock": 1.51, "MP2": 1.5, "CCSD(T)": 1.5, "ZBL": 1.59, "Kr–C": 1.6, "Molière": 1.9}, "formulas'_errors_in_%_of_r²SCAN's_area": {"ZBL": 5.9, "Kr–C": 6.6, "Molière": 26.3}, "nuclear_stopping": {"C on Cd": {"energy_in_the_laboratory_eV": 332, "eV_Å²": {"r²SCAN": 87.1, "ZBL": 92.2}}, "Cd on C": {"energy_in_the_laboratory_eV": 3108, "eV_Å²": {"r²SCAN": 815.0, "ZBL": 863.0}}}}, {"energy_eV": 1000, "area_Å²": {"r²SCAN": 0.735, "LDA": 0.732, "PBE0": 0.734, "ωB97M-V": 0.735, "Hartree–Fock": 0.736, "MP2": 0.735, "CCSD(T)": 0.735, "ZBL": 0.729, "Kr–C": 0.737, "Molière": 0.832}, "formulas'_errors_in_%_of_r²SCAN's_area": {"ZBL": -0.7, "Kr–C": 0.3, "Molière": 13.2}, "nuclear_stopping": {"C on Cd": {"energy_in_the_laboratory_eV": 1107, "eV_Å²": {"r²SCAN": 142.0, "ZBL": 141.0}}, "Cd on C": {"energy_in_the_laboratory_eV": 10359, "eV_Å²": {"r²SCAN": 1330.0, "ZBL": 1320.0}}}}, {"energy_eV": 3000, "area_Å²": {"r²SCAN": 0.32, "LDA": 0.319, "PBE0": 0.32, "ωB97M-V": 0.32, "Hartree–Fock": 0.32, "MP2": 0.32, "CCSD(T)": 0.32, "ZBL": 0.319, "Kr–C": 0.32, "Molière": 0.332}, "formulas'_errors_in_%_of_r²SCAN's_area": {"ZBL": -0.5, "Kr–C": -0.2, "Molière": 3.7}, "nuclear_stopping": {"C on Cd": {"energy_in_the_laboratory_eV": 3321, "eV_Å²": {"r²SCAN": 185.0, "ZBL": 185.0}}, "Cd on C": {"energy_in_the_laboratory_eV": 31078, "eV_Å²": {"r²SCAN": 1740.0, "ZBL": 1730.0}}}}]}, "electronic_states": {"about": "In r²SCAN. The screening is the energy as a share of the bare nuclei's repulsion. The spin is the excess of electrons with one spin over those with the other, or 2S. Where S² is well over S(S + 1), the determinant mixes several spin states, and its spin needn't be the true ground state's. Other methods' spins are given where their lowest configuration's differs. A dipole is positive if the second atom's end is. The next configuration's energy is over the lowest's, and is given only where one that was run lies within 1 eV. It has to differ in its numbers of σ, π, δ or φ electrons, or of doubly filled orbitals.", "values": [{"distance_Å": 0.15, "screening": 0.343, "electrons": "23 σ, 23 π, 8 δ", "spin": 2, "S²": 2.01, "highest_filled_level_eV": -4.7, "dipole_D": -0.6, "spin_in_other_methods": {"Hartree–Fock": 0, "MP2": 0, "CCSD(T)": 0}, "next_configuration_eV": 0.71, "starts_tried": 9}, {"distance_Å": 0.2, "screening": 0.269, "electrons": "24 σ, 22 π, 8 δ", "spin": 2, "S²": 2.01, "highest_filled_level_eV": -5.65, "dipole_D": -1.26, "next_configuration_eV": 0.72, "starts_tried": 11}, {"distance_Å": 0.25, "screening": 0.211, "electrons": "24 σ, 22 π, 8 δ", "spin": 2, "S²": 2.01, "highest_filled_level_eV": -5.38, "dipole_D": -1.07, "next_configuration_eV": 0.24, "starts_tried": 11}, {"distance_Å": 0.3, "screening": 0.166, "electrons": "23 σ, 23 π, 8 δ", "spin": 2, "S²": 2.01, "highest_filled_level_eV": -5.3, "dipole_D": 0.73, "next_configuration_eV": 0.42, "starts_tried": 11}, {"distance_Å": 0.35, "screening": 0.132, "electrons": "23 σ, 23 π, 8 δ", "spin": 2, "S²": 2.01, "highest_filled_level_eV": -5.4, "dipole_D": 0.37, "next_configuration_eV": 1.0, "starts_tried": 11}, {"distance_Å": 0.4, "screening": 0.108, "electrons": "23 σ, 23 π, 8 δ", "spin": 2, "S²": 2.01, "highest_filled_level_eV": -5.4, "dipole_D": -0.23, "starts_tried": 11}, {"distance_Å": 0.45, "screening": 0.0892, "electrons": "23 σ, 23 π, 8 δ", "spin": 2, "S²": 2.01, "highest_filled_level_eV": -5.18, "dipole_D": -0.82, "starts_tried": 11}, {"distance_Å": 0.5, "screening": 0.0743, "electrons": "24 σ, 22 π, 8 δ", "spin": 2, "S²": 2.01, "highest_filled_level_eV": -4.57, "dipole_D": -3.96, "next_configuration_eV": 0.42, "starts_tried": 11}, {"distance_Å": 0.6, "screening": 0.0501, "electrons": "24 σ, 22 π, 8 δ", "spin": 2, "S²": 2.02, "highest_filled_level_eV": -5.67, "dipole_D": -2.38, "starts_tried": 10}, {"distance_Å": 0.7, "screening": 0.0333, "electrons": "24 σ, 22 π, 8 δ", "spin": 2, "S²": 2.01, "highest_filled_level_eV": -5.64, "dipole_D": -2.08, "starts_tried": 10}, {"distance_Å": 0.8, "screening": 0.0224, "electrons": "24 σ, 22 π, 8 δ", "spin": 2, "S²": 2.01, "highest_filled_level_eV": -5.74, "dipole_D": -1.76, "starts_tried": 10}, {"distance_Å": 0.9, "screening": 0.0155, "electrons": "24 σ, 22 π, 8 δ", "spin": 2, "S²": 2.01, "highest_filled_level_eV": -5.9, "dipole_D": -1.29, "starts_tried": 10}, {"distance_Å": 1.0, "screening": 0.0108, "electrons": "24 σ, 22 π, 8 δ", "spin": 2, "S²": 2.01, "highest_filled_level_eV": -5.86, "dipole_D": -0.7, "starts_tried": 10}, {"distance_Å": 1.1, "screening": 0.00759, "electrons": "24 σ, 22 π, 8 δ", "spin": 2, "S²": 2.01, "highest_filled_level_eV": -5.85, "dipole_D": -0.07, "starts_tried": 10}, {"distance_Å": 1.2, "screening": 0.00527, "electrons": "24 σ, 22 π, 8 δ", "spin": 2, "S²": 2.01, "highest_filled_level_eV": -5.86, "dipole_D": 0.55, "starts_tried": 10}, {"distance_Å": 1.3, "screening": 0.00355, "electrons": "24 σ, 22 π, 8 δ", "spin": 2, "S²": 2.01, "highest_filled_level_eV": -5.89, "dipole_D": 1.13, "starts_tried": 11}, {"distance_Å": 1.4, "screening": 0.00228, "electrons": "24 σ, 22 π, 8 δ", "spin": 2, "S²": 2.01, "highest_filled_level_eV": -5.9, "dipole_D": 1.63, "starts_tried": 14}, {"distance_Å": 1.5, "screening": 0.00135, "electrons": "24 σ, 22 π, 8 δ", "spin": 2, "S²": 2.02, "highest_filled_level_eV": -5.91, "dipole_D": 2.03, "starts_tried": 14}, {"distance_Å": 1.6, "screening": 0.000665, "electrons": "24 σ, 22 π, 8 δ", "spin": 2, "S²": 2.05, "highest_filled_level_eV": -5.91, "dipole_D": 2.3, "starts_tried": 15}, {"distance_Å": 1.8, "screening": -0.000163, "electrons": "24 σ, 22 π, 8 δ", "spin": 2, "S²": 2.16, "highest_filled_level_eV": -5.88, "dipole_D": 2.57, "starts_tried": 15}, {"distance_Å": 2.0, "screening": -0.000531, "electrons": "24 σ, 22 π, 8 δ", "spin": 2, "S²": 2.21, "highest_filled_level_eV": -5.7, "dipole_D": 2.79, "starts_tried": 13}]}, "convergence_with_the_basis": [{"distance_Å": 0.25, "r²SCAN_eV": {"double_zeta": 3506.1, "triple_zeta": 3497.8, "quadruple_zeta": 3496.7}, "triple_over_quadruple_in_%": 0.0}, {"distance_Å": 0.6, "r²SCAN_eV": {"double_zeta": 350.8, "triple_zeta": 346.4, "quadruple_zeta": 345.7}, "triple_over_quadruple_in_%": 0.2}, {"distance_Å": 1.1, "r²SCAN_eV": {"double_zeta": 29.63, "triple_zeta": 28.63, "quadruple_zeta": 28.49}, "triple_over_quadruple_in_%": 0.5}, {"distance_Å": 1.5, "r²SCAN_eV": {"double_zeta": 3.907, "triple_zeta": 3.721, "quadruple_zeta": 3.703}, "triple_over_quadruple_in_%": 0.5}], "against_VASP": {"about": "How close VASP's PAW files can come. These are other runs than those above: r²SCAN without spin and with Fermi smearing of 0.3 eV, for the pair and its atoms, so that both codes treat spin and occupations alike. The values are free energies. VASP had its PBE-made files, a cubic box of 11 Å and the stated cutoff. Its error is against PySCF with all electrons, and includes those of its frozen cores, its overlapping spheres, its cutoff and its box, and that of PySCF's basis. The box's reached 3.5% in tests with Cs, at 3 eV. VASP's error is given as a percentage only where the all-electron repulsion is over 3 eV. A null is a run that didn't converge or finish, as VASP's may not where its spheres overlap far.", "values": [{"distance_Å": 0.7, "all_electrons_eV": 196.4, "VASP_eV": {"C and Cd at 400 eV": 183.3, "C_h_GW and Cd_sv_GW at 900 eV": 174.5}, "error_in_%": {"C and Cd at 400 eV": -6.7, "C_h_GW and Cd_sv_GW at 900 eV": -11.2}}, {"distance_Å": 0.8, "all_electrons_eV": 115.3, "VASP_eV": {"C and Cd at 400 eV": 116.8, "C_h_GW and Cd_sv_GW at 900 eV": 106.8}, "error_in_%": {"C and Cd at 400 eV": 1.3, "C_h_GW and Cd_sv_GW at 900 eV": -7.4}}, {"distance_Å": 0.9, "all_electrons_eV": 70.22, "VASP_eV": {"C and Cd at 400 eV": 75.09, "C_h_GW and Cd_sv_GW at 900 eV": 67.83}, "error_in_%": {"C and Cd at 400 eV": 6.9, "C_h_GW and Cd_sv_GW at 900 eV": -3.4}}, {"distance_Å": 1.0, "all_electrons_eV": 43.88, "VASP_eV": {"C and Cd at 400 eV": 48.36, "C_h_GW and Cd_sv_GW at 900 eV": 43.54}, "error_in_%": {"C and Cd at 400 eV": 10.2, "C_h_GW and Cd_sv_GW at 900 eV": -0.8}}, {"distance_Å": 1.1, "all_electrons_eV": 27.71, "VASP_eV": {"C and Cd at 400 eV": 30.96, "C_h_GW and Cd_sv_GW at 900 eV": 27.79}, "error_in_%": {"C and Cd at 400 eV": 11.7, "C_h_GW and Cd_sv_GW at 900 eV": 0.3}}, {"distance_Å": 1.2, "all_electrons_eV": 17.37, "VASP_eV": {"C and Cd at 400 eV": 19.49, "C_h_GW and Cd_sv_GW at 900 eV": 17.45}, "error_in_%": {"C and Cd at 400 eV": 12.2, "C_h_GW and Cd_sv_GW at 900 eV": 0.4}}, {"distance_Å": 1.3, "all_electrons_eV": 10.6, "VASP_eV": {"C and Cd at 400 eV": 11.89, "C_h_GW and Cd_sv_GW at 900 eV": 10.64}, "error_in_%": {"C and Cd at 400 eV": 12.1, "C_h_GW and Cd_sv_GW at 900 eV": 0.3}}, {"distance_Å": 1.4, "all_electrons_eV": 6.133, "VASP_eV": {"C and Cd at 400 eV": 6.888, "C_h_GW and Cd_sv_GW at 900 eV": 6.141}, "error_in_%": {"C and Cd at 400 eV": 12.3, "C_h_GW and Cd_sv_GW at 900 eV": 0.1}}, {"distance_Å": 1.5, "all_electrons_eV": 3.192, "VASP_eV": {"C and Cd at 400 eV": 3.627, "C_h_GW and Cd_sv_GW at 900 eV": 3.191}, "error_in_%": {"C and Cd at 400 eV": 13.6, "C_h_GW and Cd_sv_GW at 900 eV": 0.0}}, {"distance_Å": 1.6, "all_electrons_eV": 1.282, "VASP_eV": {"C and Cd at 400 eV": 1.534, "C_h_GW and Cd_sv_GW at 900 eV": 1.279}}, {"distance_Å": 1.8, "all_electrons_eV": -0.665, "VASP_eV": {"C and Cd at 400 eV": -0.575, "C_h_GW and Cd_sv_GW at 900 eV": -0.665}}, {"distance_Å": 2.0, "all_electrons_eV": -1.293, "VASP_eV": {"C and Cd at 400 eV": -1.254, "C_h_GW and Cd_sv_GW at 900 eV": -1.291}}]}, "run_times": ["a free atom's levels in PySCF, in r²SCAN and then Hartree–Fock, to choose its frozen core, 2 runs (1 atoms): 2 to 3 s each on 16 vCPUs (AMD EPYC).", "all-electron runs of a free atom in PySCF: a search of its configurations in r²SCAN, and then LDA, PBE0, ωB97M-V, Hartree–Fock, MP2 and CCSD(T), 2 runs (1 atoms): 6 to 64 s each on 16 vCPUs (AMD EPYC).", "all-electron runs of the pair at each distance in PySCF: a search of its configurations in r²SCAN, and then LDA, PBE0, ωB97M-V, Hartree–Fock, MP2 and CCSD(T) (2 atoms): 1,387 s on 32 vCPUs (AMD EPYC).", "a search of the pair's configurations, in all-electron Hartree–Fock in PySCF (2 atoms): 262 s on 16 vCPUs (AMD EPYC).", "all-electron r²SCAN single points without spin in PySCF, of the pair and its atoms (2 atoms): 68 s on 16 vCPUs (AMD EPYC)."]}